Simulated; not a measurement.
{"formula": "BaThS3", "space_group": "Pnma", "property": "electric field gradients and quadrupole couplings", "method": {"name": "r²SCAN+rVV10", "program": "dft", "known_error": "In our tests on 74 crystals, 83 quadrupole couplings of various elements lay typically 10% from the measured ones, and within 25% four times in five, though small ones can be far off."}, "notes": ["The gradients are for atoms at rest. Vzz is the tensor's principal value of largest size. A coupling is the size of eQVzz/h, for the isotope's tabulated quadrupole moment Q (Stone, IAEA, INDC(NDS)-0833, 2021). A site's number counts its element's sites in the structure's order.", "Spin–orbit coupling is left out, which can move the gradients at and beside Th. In our tests it moved some heavy elements' by next to nothing, and Bi's in Bi₂Se₃ by over half.", "We haven't compared a gradient at Th with measurement, so the known error doesn't cover it.", "The remaining notes are on the crystal's structure and ground state.", "The gap in r²SCAN+rVV10 is typically 20 to 30% too narrow, by our tests."], "caution": "Some of these results are doubtful; see the notes after them.", "structure": {"cell": {"a": 7.66, "b": 4.325, "c": 16.379}, "sites": [["Ba", "4c", 0.1372, 0.25, 0.2021], ["Th", "4c", 0.2629, 0.25, 0.9561], ["S", "4c", 0.0143, 0.25, 0.4074], ["S", "4c", 0.1639, 0.25, 0.7961], ["S", "4c", 0.3704, 0.25, 0.549]], "relaxed_in": "r²SCAN+rVV10", "starting_structure": "a calculated one from the Alexandria database"}, "values": {"sites": {"Ba": {"Vzz_1e21_V_per_m2": -7.04, "asymmetry": 0.94, "isotope": "137Ba", "quadrupole_coupling_size_MHz": 40.2, "highest_NQR_line_MHz": 22.9}, "Th": {"Vzz_1e21_V_per_m2": -9.36, "asymmetry": 0.96, "isotope": "229Th", "quadrupole_coupling_size_MHz": 704, "highest_NQR_line_MHz": 187}, "S1": {"Vzz_1e21_V_per_m2": -0.94, "asymmetry": 0.88, "Vzz_axis": "along b", "isotope": "33S", "quadrupole_coupling_size_MHz": 1.58, "highest_NQR_line_MHz": 0.887}, "S2": {"Vzz_1e21_V_per_m2": 1.98, "asymmetry": 0.61, "Vzz_axis": "along b", "isotope": "33S", "quadrupole_coupling_size_MHz": 3.32, "highest_NQR_line_MHz": 1.76}, "S3": {"Vzz_1e21_V_per_m2": -1.06, "asymmetry": 0.09, "Vzz_axis": "at 81° to its shortest bond (to Th)", "isotope": "33S", "quadrupole_coupling_size_MHz": 1.77, "highest_NQR_line_MHz": 0.888}}}, "ground_state": {"method": "r²SCAN+rVV10", "program": "dft", "energy_above_hull_meV_per_atom": 25, "magnetic_order": "none"}, "notes_on_the_results": {"notes": ["By Löwdin's projections, S1's p orbital along the axis of Vzz holds 1.57 electrons, and the two across it 1.56 each on average; S2's p orbital along the axis of Vzz holds 1.57 electrons, and the two across it 1.58 each on average; S3's p orbital along the axis of Vzz holds 1.59 electrons, and the two across it 1.55 each on average. These counts move charge from anions to cations, so they compare only between sites with like neighbours, and to about 0.03 electron. In our tests an imbalance of under 0.2 electron followed the gradient poorly.", "Where the asymmetry is near 1, Vzz's sign and axis say little."]}, "run_times": {"this_property": ["r²SCAN+rVV10 single point with electric field gradients (20 atoms, 80 k-points): 17 s on 16 vCPUs (Intel Xeon).", "r²SCAN+rVV10 single point (20 atoms, 80 k-points): 18 s on 16 vCPUs (Intel Xeon).", "Together these used 9.3 vCPU-minutes."]}}